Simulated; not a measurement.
{"formula": "Hf4Co2In5", "space_group": "P2/m", "property": "relaxed structure and formation energy", "method": {"name": "r²SCAN", "program": "dft", "known_error": "On magnetic metals in our tests, it missed measured formation enthalpies by 0.08 eV per atom and volumes by 2% on average. Its competing phases and elements may have used any of our builds. Put on one zero, their energies agreed within 0.13 meV per atom in nine of ten, but about one magnetic run in fifty ended in another state."}, "notes": ["A learned potential took the relaxation's first steps, and DFT finished it. No distortion of lower symmetry was looked for, except any that an order of spins or orbitals brings, so the crystal may be unstable against one.", "The values with spin–orbit coupling rest on a further run, with no atom moved and the spins started along c. All the others leave it out.", "The hull is built from a list of measured and predicted phases of these elements, in the same method. Most of those were relaxed by a learned potential and then loosely by DFT, which in a few left the potential's cell as it was.", "In our tests the cohesive energies of 22 transition metals missed by 0.4 eV per atom on average, and a compound carries its elements' errors in proportion.", "The states at the Fermi level are averaged over about 0.1 eV.", "A label such as Hf1 counts that element's sites, in the structure's order.", "The formation energy is relative to hcp Hf, ferromagnetic fcc Co (lower in r²SCAN than its usual form) and tetragonal In.", "Our list of phases has no other structure of this formula, so none was compared.", "r²SCAN puts the magnetic metals Cr, Fe and Co too low in energy beside many of their compounds, so one that has been made can seem unstable, most of all where that element is among its competing phases. In our tests, the formation energies of CoSb, Co₂P, Zr₂Co, HfCo₂, FeGe, FeSi and Cr₃Si lay about 0.1 to 0.2 eV per atom above measured ones, but those of Pt's alloys with Cr or Fe (CrPt₃, FePt, FePt₃ and Fe₃Pt) lay about as far below.", "r²SCAN can give a metal moments that are too large, or that the real one lacks, and can choose the wrong order."], "structure": {"cell": {"a": 7.505, "b": 3.219, "c": 9.064, "beta": 94.56}, "sites": [["Hf", "2m", 0.3016, 0, 0.5622], ["Hf", "2m", 0.3131, 0, 0.156], ["Co", "2n", 0.4235, 0.5, 0.3658], ["In", "1b", 0, 0.5, 0], ["In", "2n", 0.0385, 0.5, 0.3335], ["In", "2n", 0.3449, 0.5, 0.8598]], "relaxed_in": "r²SCAN", "before_relaxation": {"source": "a calculated one, made by putting other elements into a structure from the Materials Project or the Crystallography Open Database and relaxing it with the learned potential PET-OMat", "space_group": "P2/m", "cell": {"a": 7.51, "b": 3.287, "c": 9.062, "beta": 94.76}, "sites": [["Hf", "2m", 0.3055, 0, 0.5627], ["Hf", "2m", 0.3097, 0, 0.1656], ["Co", "2n", 0.4202, 0.5, 0.3668], ["In", "1b", 0, 0.5, 0], ["In", "2n", 0.0351, 0.5, 0.3366], ["In", "2n", 0.349, 0.5, 0.8632]]}}, "values": {"formation_energy_eV_per_atom": -0.341, "energy_above_hull_meV_per_atom": 0, "cohesive_energy_eV_per_atom": 4.6, "band_gap_eV": 0.0, "states_at_fermi_level_per_eV_per_atom": 0.28, "unenhanced_sommerfeld_coefficient_mJ_per_K2_per_mol_of_atoms": 0.66, "density_g_per_cm3": 10.7, "volume_Å3_per_atom": 19.84, "magnetic_order": "antiferromagnetic", "kind_of_order_is_decided_in_this_method": true, "net_moment_μB_per_formula_unit": 0.0, "formation_energy_with_spin_orbit_eV_per_atom": -0.346, "band_gap_with_spin_orbit_eV": 0.0, "states_at_fermi_level_with_spin_orbit_per_eV_per_atom": 0.28, "dimensions_of_bonding": 3, "is_polar": false, "nearest_neighbours_Å": {"Hf–Co": 2.58, "Co–In": 2.79, "In–In": 2.97}, "neighbours": {"Hf1": "4 Co (2 at 2.62 and 2 at 2.66 Å), 6 In (2 at 3.14, 2 at 3.18 and 2 at 3.22 Å) and 3 Hf (2 at 3.22 and 1 at 3.27 Å)", "Hf2": "2 Co at 2.58 Å (77° apart), 8 In at 3.04 to 3.16 Å and 2 Hf at 3.22 Å", "Co": "6 Hf (2 at 2.58, 2 at 2.62 and 2 at 2.66 Å), 1 Co at 2.61 Å and 2 In at 2.79 and 2.88 Å", "In1": "6 In (2 at 2.97, 2 at 3.01 and 2 at 3.22 Å) and 4 Hf at 3.10 Å", "In2": "1 Co at 2.88 Å, 5 In at 3.01 to 3.25 Å and 6 Hf (2 at 3.15, 2 at 3.18 and 2 at 3.22 Å)", "In3": "1 Co at 2.79 Å, 5 In at 2.97 to 3.31 Å and 6 Hf (2 at 3.04, 2 at 3.14 and 2 at 3.16 Å)"}, "lowest_mixture_of_other_formulas": [{"formula": "Hf3Co2In3", "space_group": "P-62m", "share_of_atoms": 0.636, "formation_energy_eV_per_atom": -0.337, "structure_is_from": "Alexandria"}, {"formula": "Hf2In5", "space_group": "P4/mbm", "share_of_atoms": 0.239, "formation_energy_eV_per_atom": -0.251, "structure_is_from": "the Materials Project"}, {"formula": "Hf5Co2In4", "space_group": "Pbam", "share_of_atoms": 0.125, "formation_energy_eV_per_atom": -0.338, "structure_is_by_analogy": true}], "energy_above_that_mixture_meV_per_atom": -24}, "notes_on_the_results": {"notes": ["The relaxed crystal is itself among the listed phases, one built by analogy with a form of Zr₄Co₂In₅.", "Its electrons could fill whole bands, but these overlap the next by at least 1.52 eV."]}, "run_times": {"relaxation_and_ground_state": ["The learned potential PET-OMat, first guess at the structure, which DFT may not use (11 atoms): 11 s on 4 vCPUs (AMD EPYC).", "r²SCAN single point, 2 runs (11 atoms): 22 s (48 k-points, spin-polarised) and 24 s (216 k-points, light settings) on 4 vCPUs (AMD EPYC).", "r²SCAN single point, 18 runs (spin-polarised): from 14 s (11 atoms, 240 k-points, light settings) to 92 s (22 atoms, 200 k-points) on 16 vCPUs (AMD EPYC), summing to 12 min.", "r²SCAN relaxation, 3 runs (spin-polarised): from 29 s (11 atoms, 180 k-points, 6 steps) to 54 s (22 atoms, 96 k-points, 5 steps) on 16 vCPUs (AMD EPYC), summing to 1.9 min.", "r²SCAN single point, 3 runs (22 atoms, spin-polarised, light settings): from 2.0 min to 6.1 min (both of those: 108 k-points) on 16 vCPUs (AMD EPYC), summing to 14 min.", "r²SCAN single point with band energies (22 atoms, 200 k-points, bands at 168 k-points, spin-polarised): 1.9 min on 16 vCPUs (AMD EPYC).", "r²SCAN single point with density of states (22 atoms, 54 k-points, 432-point k-mesh for the density of states, spin-polarised): 71 s on 16 vCPUs (AMD EPYC).", "r²SCAN+SOC single point with density of states (22 atoms, 54 k-points, 432-point k-mesh for the density of states): 5.2 min on 16 vCPUs (AMD EPYC).", "Together these used 9.7 vCPU-hours."]}}